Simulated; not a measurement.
{"formula": "LaNi2Cu9", "space_group": "I4_1/amd", "property": "relaxed structure and formation energy", "method": {"name": "r²SCAN", "program": "dft", "known_error": "On alloys and other crystals with few anions or none in our tests, it missed measured formation enthalpies by 0.05 eV per atom and volumes by 1.5% on average. Its competing phases and elements may have used any of our builds. Put on one zero, their energies agreed within 0.13 meV per atom in nine of ten, but about one magnetic run in fifty ended in another state."}, "notes": ["A learned potential took the relaxation's first steps, and DFT finished it. No distortion of lower symmetry was looked for, except any that an order of spins or orbitals brings, so the crystal may be unstable against one.", "The hull is built from a list of measured and predicted phases of these elements, in the same method. Most of those were relaxed by a learned potential and then loosely by DFT, which in a few left the potential's cell as it was.", "In our tests the cohesive energies of 22 transition metals missed by 0.4 eV per atom on average, and a compound carries its elements' errors in proportion.", "The states at the Fermi level are averaged over about 0.1 eV.", "A label such as Cu1 counts that element's sites, in the structure's order.", "The formation energy is relative to double hcp La, ferromagnetic fcc Ni and fcc Cu.", "Our list of phases has no other structure of this formula, so none was compared."], "values": {"formation_energy_eV_per_atom": -0.063, "energy_above_hull_meV_per_atom": 49, "cohesive_energy_eV_per_atom": 4.09, "band_gap_eV": 0.0, "states_at_fermi_level_per_eV_per_atom": 0.48, "unenhanced_sommerfeld_coefficient_mJ_per_K2_per_mol_of_atoms": 1.13, "density_g_per_cm3": 8.58, "volume_Å3_per_atom": 13.36, "magnetic_order": "none", "dimensions_of_bonding": 3, "is_polar": false, "nearest_neighbours_Å": {"Ni–Cu": 2.4, "La–Cu": 3.13}, "neighbours": {"La": "18 Cu (8 at 3.13, 8 at 3.21 and 2 at 3.23 Å) and 4 Ni at 3.47 Å", "Ni": "10 Cu (4 at 2.40, 4 at 2.43 and 2 at 2.62 Å) and 2 La at 3.47 Å", "Cu1": "4 Ni at 2.62 Å, 8 Cu at 2.68 Å and 2 La at 3.23 Å", "Cu2": "2 Ni at 2.40 and 2.43 Å, 8 Cu at 2.48 to 2.68 Å and 2 La at 3.13 and 3.21 Å"}, "shortest_distances_of_other_pairs_Å": {"Ni–Ni": 3.88}, "lowest_mixture_of_other_formulas": [{"formula": "LaNiCu12", "space_group": "Fm-3c", "share_of_atoms": 0.875, "formation_energy_eV_per_atom": -0.094, "structure_is_by_analogy": true}, {"formula": "LaNi5", "space_group": "P6/mmm", "share_of_atoms": 0.125, "formation_energy_eV_per_atom": -0.235, "structure_is_from": "the Materials Project"}], "energy_above_that_mixture_meV_per_atom": 49}, "structure": {"origin_choice": 2, "cell": {"a": 9.97, "c": 6.451}, "sites": [["La", "4a", 0, 0.75, 0.125], ["Ni", "8d", 0, 0, 0.5], ["Cu", "4b", 0, 0.25, 0.375], ["Cu", "32i", 0.1244, 0.0446, 0.1886]], "relaxed_in": "r²SCAN", "before_relaxation": {"source": "a calculated one from the Alexandria database", "space_group": "I4_1/amd", "origin_choice": 2, "cell": {"a": 10.072, "c": 6.535}, "sites": [["La", "4a", 0, 0.75, 0.125], ["Ni", "8d", 0, 0, 0.5], ["Cu", "4b", 0, 0.25, 0.375], ["Cu", "32i", 0.1237, 0.0443, 0.1873]]}}, "notes_on_the_results": {"notes": ["The relaxed crystal is itself among the listed phases, one from Alexandria.", "No lower state came from starting with parallel or opposed spins."]}, "run_times": {"relaxation_and_ground_state": ["The learned potential PET-OMat, first guess at the structure, which DFT may not use (24 atoms): 13 s on 4 vCPUs (AMD EPYC).", "r²SCAN single point, 2 runs (24 atoms): 27 s (96 k-points, light settings) and 31 s (32 k-points, spin-polarised) on 4 vCPUs (Intel Xeon).", "r²SCAN single point, 10 runs: from 8 s (24 atoms, 96 k-points, spin-polarised, light settings) to 4.6 min (48 atoms, 108 k-points, spin-polarised, light settings) on 16 vCPUs, summing to 10 min.", "r²SCAN relaxation (24 atoms, 160 k-points, 4 steps): 23 s on 16 vCPUs (Intel Xeon).", "r²SCAN single point with band energies (24 atoms, 160 k-points, bands at 81 k-points): 28 s on 16 vCPUs (Intel Xeon).", "Together these used 3.0 vCPU-hours."]}}